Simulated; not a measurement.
{"formula": "NaMg2(SO3)2(OH)·H2O", "space_group": "P-1", "property": "refractive index and optical absorption", "method": {"name": "r²SCAN+rVV10 by independent particles, moved to HSE06's gap, without excitons, local fields, phonons or spin–orbit coupling", "program": "dft", "known_error": "In our tests on 54 crystals with direct gaps over 1.2 eV, it missed the refractive index measured below the gap by 3% on average, while Abbe numbers were about a quarter too high, and absorption near the edge was often only half the measured."}, "notes": ["Local fields would lower the index and the absorption most for light polarised perpendicular to its layers. In our tests on four layered semiconductors, that index less the one within the layers was 0.2 to 0.6 too high, so a large birefringence may be half the real one, and a small one many times too small or of the wrong sign.", "The onsets share the error of HSE06's gap. In our tests on 19 crystals other than halides to which it gave over 6 eV, HSE06 missed the measured gap, mostly an edge of absorption, by 0.65 eV on average, and was usually too narrow.", "Coordinates of k are in the reciprocal axes of the conventional cell.", "The remaining notes are on the crystal's structure and ground state.", "The gap in r²SCAN+rVV10 is typically 20 to 30% too narrow, by our tests."], "values": {"refractive_index_at_long_wavelengths": 1.61, "electronic_permittivity": 2.6, "refractive_index_at_589_nm": 1.63, "refractive_index_at_589_nm_by_polarisation": {"at 47° from b": 1.57, "at 44° from b": 1.65, "at 19° from a": 1.66}, "birefringence_at_long_wavelengths": 0.086, "birefringence_at_589_nm": 0.091, "abbe_number": 59, "onset_of_direct_absorption_at_1_per_μm_eV": 6.64, "onset_above_band_gap_eV": 0.16, "onset_of_direct_absorption_at_10_per_μm_eV": 7.08, "direct_absorption_at_589_nm_per_μm": 0, "efficiency_of_an_ideal_solar_cell_0.5_μm_thick_by_direct_absorption_percent": 0.0}, "structure": {"cell": {"a": 6.278, "b": 7.675, "c": 8.815, "alpha": 100.29, "beta": 109.63, "gamma": 112.26}, "sites": [["Na", "2i", 0.0679, 0.178, 0.4141], ["Mg", "1a", 0, 0, 0], ["Mg", "1d", 0.5, 0, 0], ["Mg", "2i", 0.3186, 0.8273, 0.3102], ["H", "2i", 0.0518, 0.5567, 0.7679], ["H", "2i", 0.1167, 0.7133, 0], ["H", "2i", 0.1992, 0.4439, 0.2296], ["S", "2i", 0.2571, 0.2582, 0.7999], ["S", "2i", 0.4359, 0.6964, 0.6534], ["O", "2i", 0.0156, 0.8319, 0.3449], ["O", "2i", 0.0987, 0.5168, 0.2141], ["O", "2i", 0.2138, 0.8542, 0.0722], ["O", "2i", 0.2337, 0.0865, 0.8756], ["O", "2i", 0.2861, 0.2509, 0.2307], ["O", "2i", 0.322, 0.7466, 0.7734], ["O", "2i", 0.4054, 0.2444, 0.6977], ["O", "2i", 0.4698, 0.8596, 0.5711]], "relaxed_in": "r²SCAN+rVV10", "starting_structure": "a calculated one from the Materials Project"}, "ground_state": {"method": "r²SCAN+rVV10", "program": "dft", "energy_above_hull_meV_per_atom": 50, "magnetic_order": "none"}, "notes_on_the_results": {"notes": ["Every transition is moved up by 1.14 eV, which makes the least direct gap 6.55 eV, as in HSE06. The band gap in HSE06 is 6.48 eV, and without phonons nothing is absorbed between the two.", "The transition across r²SCAN+rVV10's least direct gap, at a point near k = (0.41, −0.58, 0.17), is weak: its Kane energy 2|p|²/m is 0.09 eV, as a mean over polarisations. The first transition at that point whose mean Kane energy is 1 eV or more lies 1.18 eV higher.", "Some polarisation reaches 1 per μm at 6.56 eV, and at 6.93 eV all of them do, a spread of 0.38 eV. The first polarisation lies at 38° from c and the last at 36° from a, 89° apart.", "Up to 14 eV, the mean ε₂, smoothed, has a peak of 2.4 at 7.8 eV."]}, "run_times": {"this_property": ["HSE06 single point with band energies (32 atoms, 3×3×3 k-mesh, bands at 9 k-points): 68 s on 16 vCPUs (AMD EPYC).", "r²SCAN+rVV10 single point with independent-particle optics, 2 runs (32 atoms, 60 k-points): 21 s (1 k-point for the optics, 55 empty bands) and 4.7 min (82 empty bands) on 16 vCPUs (AMD EPYC).", "Together these used 99 vCPU-minutes."]}}